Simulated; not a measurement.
{"formula": "ScAsS3", "space_group": "Pnma", "property": "point defect", "of": {"defect": "Sc vacancy"}, "method": {"name": "HSE06 supercell at one k-point, with the atoms held where r²SCAN+rVV10 left them after a search in PBEsol, and corrected for its size", "program": "VASP 6.6.1, with our DFT code for the band gap and the permittivities, and pydefect 0.10.1 for the correction"}, "notes": ["Charges from +1 to −3 were calculated, in a supercell of 60 atoms whose images lie 9.5 Å apart. There, at one mean-value k-point, away from Γ, VASP relaxed 34 defect structures with PBEsol, and then, with r²SCAN+rVV10, the best at each charge that the defect held. A relaxation stops, often at its first step in the second functional, once it is predicted to gain under 4 meV more in the first or 8 meV in the second, and that gain is counted. One that runs out of steps may have up to 50 meV left. The size correction (after Kumagai and Oba) uses a static permittivity of 14 to 21 by axis.", "At a charge of −1 or above, the vacancy's holes can bond the anions around it in many ways. So further starting structures brought those anions together, or moved one towards the empty site. The most promising new structures, if any, were also relaxed in r²SCAN+rVV10, and count where it finds them clearly lower. A still lower one isn't ruled out.", "Only the nearest neighbours are listed, so longer bonds may be left out."], "caution": "Some of these results are doubtful; see the notes after them.", "structure": {"cell": {"a": 9.532, "b": 3.614, "c": 12.889}, "sites": [["Sc", "4c", 0.1503, 0.25, 0.0364], ["As", "4c", 0.0607, 0.25, 0.639], ["S", "4c", 0.1624, 0.25, 0.478], ["S", "4c", 0.304, 0.25, 0.2062], ["S", "4c", 0.4926, 0.25, 0.6183]], "relaxed_in": "r²SCAN+rVV10", "starting_structure": "a calculated one from the Alexandria database"}, "values": {"host_band_gap_eV": 1.59, "stable_charges": null, "transition_levels": [{"charges": "+1/-1", "above_valence_band_eV": null, "below_conduction_band_eV": null}, {"charges": "-1/-3", "above_valence_band_eV": null, "below_conduction_band_eV": null}]}, "ground_state": {"method": "r²SCAN+rVV10", "program": "our DFT code", "energy_above_hull_meV_per_atom": 48, "magnetic_order": "none"}, "notes_on_the_results": {"notes": ["VASP then ran HSE06 on four of the defect's structures and on the perfect cell, with the atoms held. Those are the states that were stable in r²SCAN or might become so, and the hybrid hasn't tested any other charge. The valence-band top is the perfect cell's highest level, moved by r²SCAN's step from its k-point to the true top, and the gap of 1.6 eV is HSE06's by our DFT code.", "As the Fermi level rises through the gap, the defect's charge seems to go from +1 to −1, then −3. (+1/−1) isn't settled, and came out 0.96 eV above the valence-band top and 0.63 eV below the conduction-band bottom. It takes more than one electron at once (negative U), and there the charge 0 lies 0.60 eV higher by a hydrogen-like estimate. (−1/−3) isn't settled: at a charge of −2, its hole might trap itself in so polar a crystal, and no distortion that would trap it was calculated. Whatever that state's energy, the charges −1 and −3 cross 1.38 eV above the valence-band top and 0.21 eV below the conduction-band bottom. The charge of −1 may not be stable at all, since the state at a charge of −2 may lie lower.", "Counting from the valence-band top, the study from r²SCAN+rVV10's energies, in the same gap, has (+1/−1) at 0.86 eV; (−1/−3) unsettled at 1.20 eV.", "At a charge of −3, its 6 nearest S (at first 2.50 to 2.65 Å away) move about 0.05 Å outwards. At a charge of −1, its 6 nearest S (at first 2.50 to 2.65 Å away) move by up to 0.3 Å outwards and 0.8 Å inwards, and two S have formed a bond of 2.09 Å. At a charge of +1, one S atom nearby moves 1.9 Å towards the site, and then has 2 S at 2.08 Å.", "The remaining notes are on the crystal's structure and ground state.", "At its size, the gap in r²SCAN+rVV10 is typically 20 to 40% too narrow, by our tests, and can be under half the real one."], "on_the_method": {"known_error": "This sort of defect wasn't checked systematically, but donors' levels deeper than 0.1 eV were 0.3 eV from measured ones on average, and anion vacancies' 0.5 eV."}}, "run_times": {"this_property": ["Our DFT code, r²SCAN single point, 2 runs (20 atoms): 14 s (20 k-points) and 29 s (84 k-points) on 4 vCPUs (AMD EPYC).", "Our DFT code, r²SCAN single point with band energies (20 atoms, 20 k-points, bands at 66 k-points): 11 s on 16 vCPUs (AMD EPYC).", "Our DFT code, r²SCAN single point with band energies, 5 runs (20 atoms): from 13 s (20 k-points, bands at 5 k-points) to 19 s (20 k-points, bands at 14 k-points) on 4 vCPUs (AMD EPYC), summing to 83 s.", "Our DFT code, HSE06 single point with band energies (20 atoms, 48 k-points, bands at 2 k-points): 2.0 min on 32 vCPUs (AMD EPYC).", "Our DFT code, r²SCAN DFPT Γ-point phonons, permittivity and Born charges with their ground state (20 atoms, 60 k-points, further k-points of its own for the field's response): 2.6 min on 16 vCPUs (AMD EPYC).", "pydefect, finite-size charge corrections, 38 runs: 2 to 4 s each on 4 vCPUs, summing to 88 s.", "Its runs, timed or not, include those on the perfect crystal, and the semilocal search for the defect's structures."]}}